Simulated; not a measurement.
{"formula": "KNd(SO4)2·H2O", "space_group": "P2_1/c", "property": "point defect", "of": {"defect": "Nd vacancy"}, "method": {"name": "r²SCAN supercell at one k-point, searched from several starting structures in PBEsol, corrected for its size, and set against HSE06's band edges", "program": "VASP 6.6.1, with our DFT code for the band edges and the permittivity, and pydefect 0.10.1 for the correction"}, "notes": ["Charges from +3 to −3 were calculated, in a supercell of 120 atoms whose images lie 10.5 Å apart. There, at one mean-value k-point, away from Γ, VASP relaxed 78 defect structures with PBEsol, and then, with r²SCAN, the best at each charge that the defect held. A relaxation stops, often at its first step in the second functional, once it is predicted to gain under 4 meV more in the first or 8 meV in the second, and that gain is counted. One that runs out of steps may have up to 50 meV left. The size correction (after Kumagai and Oba) uses a static permittivity of 6.6 to 8.0 by axis.", "Only the nearest neighbours are listed, so longer bonds may be left out.", "The remaining notes are on the crystal's structure and ground state.", "Nd is calculated as trivalent, with its 4f electrons held in the core, so their moment and levels are left out. Its PAW file is pslibrary's, regenerated with an added f projector that was set by agreement with VASP.", "The gap in r²SCAN is usually too narrow, but the 4f levels that are left out, above all Pr's and Tb's, can really lie inside a wide gap, and make the real one narrower still."], "caution": "Some of these results are doubtful; see the notes after them.", "values": {"stable_charges": null, "transition_levels": null, "formation_energy_with_fermi_level_at_valence_band_top_eV": null, "formation_energy_with_fermi_level_in_mid_gap_eV": null}, "structure": {"cell": {"a": 10.061, "b": 8.497, "c": 10.285, "beta": 118.18}, "sites": [["K", "4e", 0.2149, 0.1845, 0.1907], ["Nd", "4e", 0.2653, 0.6602, 0.0363], ["H", "4e", 0.2734, 0.5147, 0.4254], ["H", "4e", 0.4015, 0.4937, 0.5868], ["S", "4e", 0.0467, 0.6313, 0.1771], ["S", "4e", 0.4822, 0.687, 0.8923], ["O", "4e", 0.0483, 0.746, 0.0688], ["O", "4e", 0.0668, 0.7112, 0.3122], ["O", "4e", 0.0994, 0.049, 0.3868], ["O", "4e", 0.1743, 0.5211, 0.2113], ["O", "4e", 0.3027, 0.5412, 0.5278], ["O", "4e", 0.3329, 0.6082, 0.8333], ["O", "4e", 0.4036, 0.0831, 0.6128], ["O", "4e", 0.4671, 0.6742, 0.2983], ["O", "4e", 0.4755, 0.2634, 0.9555]], "relaxed_in": "r²SCAN", "starting_structure": "a calculated one from the Materials Project"}, "ground_state": {"method": "r²SCAN", "program": "our DFT code", "energy_above_hull_meV_per_atom": 2, "magnetic_order_without_4f_moments": "none"}, "notes_on_the_results": {"notes": ["The band edges are HSE06's, by our DFT code, 7.5 eV apart. Aligned by the mean electrostatic potential, HSE06's valence-band top lies 0.83 eV below r²SCAN's, and its conduction-band bottom 0.33 eV above r²SCAN's, whose gap is 6.37 eV with the supercell's settings. The 4f electrons of Nd are held in the core, so any band edge, level or trapping that they would bring is left out. Unless it is said below, a deep level stays put while those edges move, so its depth changes by that edge's shift.", "The defect's levels aren't settled, since at a charge of +3, +2, +1, 0 and −1 a run didn't finish or didn't settle.", "The study goes on without counting those runs of the defect, so none of the numbers below is settled. That leaves no calculated state at a charge of +2, though one there may be stable. It may lie far lower, so any formation energy below may be far too high, and any charge beyond those that were calculated is a guess. As the Fermi level rises through the gap, the defect's charge goes from 0 to −1, then −2, then −3. (0/−1) isn't settled: at a charge of 0, a state that holds its hole may be missing. (−1/−2) isn't settled: it comes out 0.76 eV above the valence-band top and 6.77 eV below the conduction-band bottom, but would move towards the trapped hole's level by as much as that one is too deep. The crossing (−1/−3) doesn't depend on that, and lies 2.09 eV above the valence-band top. (−2/−3) lies 3.42 eV above the valence-band top and 4.11 eV below the conduction-band bottom: its hole traps itself on a single O (one with 1 K and 1 S neighbours). That comes from the closed shell's own orbital, counted from the band edge, which avoids the self-interaction that spreads such a carrier. This level moves with that edge, so HSE06's shift is no part of its depth. It isn't known whether the defect can turn positive.", "At a charge of −3, its 9 nearest O (at first 2.41 to 2.65 Å away) move by up to 0.8 Å outwards. At a charge of −1, one O atom nearby moves 1.3 Å towards the site, and then has 1 S at 1.42 Å, while 4 other O atoms move 0.7 to 1.3 Å, and two O have formed a bond of 1.46 Å. At a charge of −2 the defect has the trapped hole. 67% of its orbital is on one O, with 25% on another O nearby. The first O's bond to S, of 1.44 Å, lengthens by 0.08 Å, and its bond to K, of 2.69 Å, lengthens by 0.33 Å. The O moves 0.26 Å relative to those neighbours.", "Formation energy, not settled: 0.84 eV with the Fermi level in mid-gap (7.70 eV or less at the valence-band top and −10.46 eV at the conduction-band bottom), under the conditions of growth that favour the defect most, with a chemical potential, counted from the element at 0 K, of −9.70 eV for Nd, in equilibrium with O₂ gas at 1000 K and 1 bar, solid H₂O from the Materials Project, solid KNd(SO₄)₂ from the Materials Project, solid (H₅O₂)₂(SO₄)·4H₂O from the Materials Project and solid KHSO₄ from the Materials Project. Under the conditions that favour it least, it costs 2.48 eV more. Where the energy is below zero, the defect would form until it had moved the Fermi level. These energies put the crystal 2 meV per atom above its competing phases of other formulas, which is within the functional's error, so it is taken as level with them, which narrows the chemical potentials' range or fixes them.", "At a charge of −2 the defect can capture an electron from the conduction-band bottom, which frees 4.11 eV. Its luminescence isn't settled, since its levels aren't, so these numbers are only for information. The atoms then move, by 4.7 amu^½ Å in mass-weighted distance, and give 1.57 eV to phonons, so the emission peaks at 2.54 eV. Of that relaxation, 0.38 eV is the correction for the cell's size, mostly for the ions' polarisation beyond it. The motion and its forces are only those within the cell. By the forces that set off that motion, the phonons' mean energy is 92 meV, and so the Huang–Rhys factor is 17. That makes the band 0.89 eV wide at half its height in the cold, and 0.92 eV at 300 K. The two states' parabolas cross 1.0 eV up, which is the classical barrier to capture without light. Any error in HSE06's gap passes into these energies.", "At a charge of +3, +2, +1, 0 and −1 at least one starting structure didn't settle, or rearranged the whole cell, and is left out. At a charge of −1 or above, the vacancy's holes can bond the anions around it in many ways. So further starting structures brought those anions together, or moved one towards the empty site. The most promising new structures, if any, were also relaxed in r²SCAN, and count where it finds them clearly lower. A still lower one isn't ruled out.", "These further numbers aren't settled. A state at a charge of 0 isn't counted, since this method can't put a further, loosely held hole on the same footing as the trapped first one. If it is counted, then by r²SCAN's own states, at +3, +1, 0, −1, −2 and −3, without the trapped one, (0/−1) lies 1.39 eV above the valence-band top."], "on_the_method": {"known_error": "This sort of defect wasn't checked systematically, but donors' levels deeper than 0.1 eV were 0.4 eV from measured ones on average, and anion vacancies' 0.6 eV; formation energies were 0.5 eV off for Schottky and Frenkel pairs, nearly all in halides, and a like calculation of neutral oxygen vacancies was 0.8 eV off."}}, "run_times": {"this_property": ["Our DFT code, r²SCAN single point (60 atoms, 16 k-points): 17 s on 16 vCPUs (Intel Xeon).", "Our DFT code, HSE06 single point (60 atoms, 8 k-points): 2.2 min on 32 vCPUs (AMD EPYC).", "Our DFT code, r²SCAN single point with band energies (60 atoms, 36 k-points, bands at 4 k-points): 14 s on 16 vCPUs (AMD EPYC).", "Our DFT code, r²SCAN DFPT Γ-point phonons, permittivity and Born charges with their ground state (60 atoms, 16 k-points): 63 min on 16 vCPUs (AMD EPYC).", "pydefect, finite-size charge corrections, 51 runs: 2 to 7 s each on 4 vCPUs, summing to 2.4 min.", "Its runs, timed or not, include those on the perfect crystal, and any on an element, but not those behind its hull of competing phases."]}}